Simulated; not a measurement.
{"molecule": "Mo(CNMe)", "what": "How (methyl isocyanide)molybdenum ionises, takes up an electron and breaks into ions, in the gas", "formula": "C2H3MoN", "ligands": {"CNMe": "methyl isocyanide"}, "about": "Each species is calculated as one molecule in vacuum, in its lowest form found. Molecules are chosen to fill series, and some have never been made.", "series": ["The ions of M(CNMe), in the gas", "The ions of MoL (L neutral), in the gas", "The ions of Mo(CO)ₙ(CNMe), in the gas", "Ions by the loss of CNMe from M(CNMe), in the gas", "Ions by the loss of L from MoL (L neutral), in the gas", "Ions by the loss of CNMe from Mo(CO)ₙ(CNMe), in the gas"], "method": {"program": "PySCF 2.15.1, with density fitting. Our own code converges most of its orbitals, by direct minimisation, moves the atoms, and does some of its sums in a faster order.", "structures": "Relaxed in ωB97X-D3(BJ) and def2-TZVP (def2-SVP on C and H past 12 atoms), with core potentials beyond Kr, and with diffuse s and p functions for an anion. Differences of its forces gave the harmonic vibrations. Hirshfeld's charges and spins rest on spherical, spin-restricted Hartree–Fock atoms in their ground configurations, with fractional fillings.", "search": "A neutral's shapes, conformers and spins were searched with the learned potential OrbMol-v2, and then with DFT. Each ion was relaxed in its likely spins, first in def2-SVP, from the neutral's structure, from forms that the potential proposed and, with up to 8 atoms, from stretched and bent ones. It's the lowest form that any start reached, even if its bonds changed. Other isomers weren't searched for, and may lie lower.", "energies": "Differences of single points on those structures, with all electrons and scalar relativity (X2C), in x2c-TZVPPall with diffuse s, p and d functions (on H, x2c-TZVPall with a diffuse s). Each electronic state is the lowest found in ωB97X-D3(BJ), and the other methods start from it. Open shells are unrestricted, and so is a singlet where that was found to lower it. The main method is ωB97M-V, whose VV10 term is added after convergence, and B2GP-PLYP is a double hybrid. Each species has the spin that is lowest in ωB97M-V, unless all three other functionals put another lower. PBE0, and r²SCAN more so, tend to spread a hole or an extra electron too widely, which makes such ions too stable. An anion counts only if it holds its electron, in ωB97M-V and at its own structure, since the energy of one that doesn't depends on the basis.", "CCSD(T)": "On BHandHLYP's determinant of the same state, in x2c-QZVPPall with diffuse s to f functions (on H, x2c-TZVPPall with diffuse s and p). The empty orbitals are cut to the natural ones with fillings over about 10⁻⁴, and MP2 adds the rest. The valence is correlated, with the outer core of groups 1 to 12 and the filled d shell of groups 13 and 14. It isn't extrapolated to a complete basis.", "shared_terms": "Every method's value includes the same spin–orbit shift, from two-component X2C with Boettger's screening, in a split-valence basis, with 30% exact and 70% non-collinear Slater exchange, whose spin part is scaled where a transition metal's spin would otherwise change. In tests that scaling itself lowered a state by up to 0.14 eV (2% of an ionisation energy), and which states had it isn't recorded. The shift can also miss much of a degenerate level's lowering, which matters most in small radicals of heavy metals. Adiabatic values and thresholds are for 0 K, with the same unscaled zero-point energies. Vertical ones have none. An affinity is positive where the anion lies below the neutral.", "neutrals_whose_search_was_refined_in_PBE0-D3(BJ)_in_dft": ["CNMe"]}, "checks_against_measurements": ["On 24 measured vertical ionisation energies of transition metals' compounds (d⁰ and d¹⁰ halides and oxides, metallocenes and two carbonyls), ωB97M-V is off by a mean of 0.22 eV (2.3%), which passes the limit of 5% that was set beforehand, as do its trends. Its mean signed error is -0.7%, and its largest is 0.64 eV. Its differences between related molecules are 32% off, and 27 of the 30 that are clearly not zero have the right sign. The other methods' mean errors are PBE0-D3(BJ) 3.5% on 24, r²SCAN-D4 4.2% on 24, B2GP-PLYP-D3(BJ) 4.2% on 24, CCSD(T) 1.6% on 16.", "On 23 measured adiabatic ionisation energies of transition metals' compounds (small oxides, carbonyls, Cp compounds and three monofluorides), ωB97M-V is off by a mean of 0.22 eV (2.9%), which passes the limit of 5% that was set beforehand, as do its trends. It had no case like this one, so this counts as unchecked.", "On 36 measured adiabatic electron affinities of transition metals' compounds (mostly oxides and carbonyls, with only two halides), ωB97M-V is off by a mean of 0.20 eV (9.8%), which passes the limit of 12% that was set beforehand, as do its trends. It had no case like this one, so this counts as unchecked.", "On 14 measured vertical detachment energies (two thirds of them of metal halides' closed-shell anions), ωB97M-V is off by a mean of 0.13 eV (2.7%), but that is too few to judge. It gave no value for 1 more. Its mean signed error is -2.0%, and its largest is 0.22 eV. Its differences between related molecules are 17% off, and 5 of the 5 that are clearly not zero have the right sign. The other methods' mean errors are PBE0-D3(BJ) 11.1% on 14, r²SCAN-D4 15.0% on 14, B2GP-PLYP-D3(BJ) 5.4% on 14, CCSD(T) 1.2% on 14.", "On 16 measured thresholds of dissociative ionisation (of halomethanes, three hydrides and three carbonyls), ωB97M-V is off by a mean of 0.25 eV (2.1%), which passes the limit of 3% that was set beforehand, as do its trends. It had no case like this one, so this counts as unchecked.", "Vertical affinities and the other thresholds have no check of their own."], "check_of_the_search": "120 of these molecules, of up to 25 atoms, were drawn at random and calculated again from other starts, with twice the search. Of 63 main-group ones, 59 kept their ionisation energies and adiabatic affinity within 0.05 eV (about 0.5% of an ionisation energy), and in 1 a value changed by over 0.2 eV or only one search found the ion. Of 57 with a transition metal, 54 kept their ionisation energies and adiabatic affinity within 0.05 eV (about 0.5% of an ionisation energy), and in none a value changed by over 0.2 eV or only one search found the ion.", "check_in_a_second_code": "Psi4 1.11 repeated ωB97M-V's single points for 56 small molecules drawn at random, from its own first guess and with no search for the electronic state. Of 99 adiabatic ionisation energies and affinities, 88 agree within 0.02 eV (about 0.2% of an ionisation energy, or 1% of an affinity), and 9 differ by over 0.1 eV. In 8 of those Psi4's total energies are the higher, as they would be if it stopped in a higher state. The median difference is 0.3 meV. ", "doubts": ["Some of these results are doubtful; see the notes after them."], "ionisation": {"vertical_ionisation_energy": {"eV": {"ωB97M-V": 6.29, "PBE0-D3(BJ)": 6.49, "r²SCAN-D4": 6.54, "B2GP-PLYP-D3(BJ)": 6.3, "CCSD(T)": 6.41}, "agreement": "They agree on its sign, and span 0.25 eV (4% of ωB97M-V's).", "of_which_eV": {"spin–orbit": 0.0}}, "adiabatic_ionisation_energy": {"eV": {"ωB97M-V": 5.11, "PBE0-D3(BJ)": 5.44, "r²SCAN-D4": 5.63, "B2GP-PLYP-D3(BJ)": 5.14, "CCSD(T)": 5.31}, "agreement": "They agree on its sign, and span 0.52 eV (10% of ωB97M-V's).", "of_which_eV": {"zero-point": 0.03, "spin–orbit": 0.0}}, "the_ion's_relaxation_from_the_neutral's_structure_in_ωB97M-V_eV": -1.22, "the_orbital_that_is_emptied_in_ωB97M-V": {"percent_on": {"Mo 4d": 42, "C 2p": 32, "N 2p": 18}, "rms_radius_Å": 1.8, "without_that_electron_it_is_a": "sextet"}}, "attachment": {"vertical_electron_affinity": {"eV": {"ωB97M-V": 0.78, "PBE0-D3(BJ)": 0.59, "r²SCAN-D4": 0.58, "B2GP-PLYP-D3(BJ)": 0.67, "CCSD(T)": 0.89}, "agreement": "They agree on its sign, and span 0.31 eV (40% of ωB97M-V's).", "of_which_eV": {"spin–orbit": 0.0}}, "adiabatic_electron_affinity": {"eV": {"ωB97M-V": 0.83, "PBE0-D3(BJ)": 0.64, "r²SCAN-D4": 0.64, "B2GP-PLYP-D3(BJ)": 0.72, "CCSD(T)": 0.97}, "agreement": "They agree on its sign, and span 0.33 eV (40% of ωB97M-V's).", "of_which_eV": {"zero-point": 0.02, "spin–orbit": 0.01}}, "anion's_vertical_detachment_energy": {"eV": {"ωB97M-V": 0.86, "PBE0-D3(BJ)": 0.66, "r²SCAN-D4": 0.65, "B2GP-PLYP-D3(BJ)": 0.76, "CCSD(T)": 0.97}, "agreement": "They agree on its sign, and span 0.32 eV (37% of ωB97M-V's).", "of_which_eV": {"spin–orbit": 0.01}}, "the_ion's_relaxation_from_the_neutral's_structure_in_ωB97M-V_eV": -0.03, "the_extra_electron's_orbital_in_the_relaxed_anion_in_ωB97M-V": {"percent_on": {"Mo 5s": 81, "Mo 4d": 5, "beyond the free atoms' filled and partly filled shells": 12}, "rms_radius_Å": 2.7, "without_that_electron_it_is_a": "quintet"}}, "breaking": {"a_threshold_is": "The least energy that an electron has to bring, for two parts at rest in their lowest forms. An ion can appear later than that, since no barrier or rate of breaking is calculated, and attachment happens only at the molecule's resonances, which aren't calculated either. A negative threshold means that the step gives out energy. To break a bond into neutrals or an ion pair, an electron usually has to excite the molecule first, which can take several eV more than the energy given. Only the breaks that are listed were calculated, and another, such as one within a ligand or the loss of H2 or HX, may need less.", "breaks": [{"parts": [{"species": "Mo", "name": "molybdenum atom", "spins": {"Mo": "septet", "Mo⁺": "sextet", "Mo⁻": "sextet"}, "in_ωB97M-V_eV": {"adiabatic ionisation energy": 6.91, "adiabatic electron affinity": 0.62}}, {"species": "CNMe", "name": "methyl isocyanide", "spins": {"CNMe": "singlet", "CNMe⁺": "doublet", "CNMe⁻": "doublet"}, "in_ωB97M-V_eV": {"adiabatic ionisation energy": 11.43, "adiabatic electron affinity, to CNMe⁻ (as loosely held pieces)": -0.23}, "notes": ["CNMe⁻ has 1 stretched or broken N–C bond (3.40 Å). Without the long bond, its pieces are CN (Hirshfeld charge -0.92) and CH3 (Hirshfeld charge -0.08).", "In the search's def2-SVP, the lowest form with the neutral's bonds is a doublet 0.9 eV higher, which may not be a minimum."]}], "thresholds": [{"bond dissociation energy at 0 K": "Mo(CNMe) → Mo + CNMe", "eV": {"ωB97M-V": 0.48, "PBE0-D3(BJ)": 0.8, "r²SCAN-D4": 0.89, "B2GP-PLYP-D3(BJ)": 0.63, "CCSD(T)": 0.6}, "agreement": "They agree on its sign, and span 0.41 eV (85% of ωB97M-V's).", "of_which_eV": {"zero-point": -0.02, "spin–orbit": 0.0}}, {"dissociative ionisation": "e⁻ + Mo(CNMe) → Mo⁺ + CNMe + 2 e⁻", "eV": {"ωB97M-V": 7.39, "PBE0-D3(BJ)": 7.99, "r²SCAN-D4": 8.37, "B2GP-PLYP-D3(BJ)": 7.6, "CCSD(T)": 7.69}, "agreement": "They agree on its sign, and span 0.98 eV (13% of ωB97M-V's).", "of_which_eV": {"zero-point": -0.02, "spin–orbit": 0.0}, "dissociation_energy_of_Mo(CNMe)⁺_into_these_in_ωB97M-V_eV": 2.28}, {"dissociative ionisation": "e⁻ + Mo(CNMe) → Mo + CNMe⁺ + 2 e⁻", "eV": {"ωB97M-V": 11.91, "PBE0-D3(BJ)": 11.98, "r²SCAN-D4": 11.96, "B2GP-PLYP-D3(BJ)": 11.89, "CCSD(T)": 11.86}, "agreement": "They agree on its sign, and span 0.12 eV (1% of ωB97M-V's).", "of_which_eV": {"zero-point": -0.01, "spin–orbit": 0.0}, "dissociation_energy_of_Mo(CNMe)⁺_into_these_in_ωB97M-V_eV": 6.8}, {"dissociative attachment": "e⁻ + Mo(CNMe) → Mo⁻ + CNMe", "eV": {"ωB97M-V": -0.14, "PBE0-D3(BJ)": 0.45, "r²SCAN-D4": 0.57, "B2GP-PLYP-D3(BJ)": 0.06, "CCSD(T)": -0.1}, "agreement": "They disagree on its sign, and span 0.71 eV (507% of ωB97M-V's).", "of_which_eV": {"zero-point": -0.02, "spin–orbit": 0.0}, "dissociation_energy_of_Mo(CNMe)⁻_into_these_in_ωB97M-V_eV": 0.69}, {"dissociative attachment": "e⁻ + Mo(CNMe) → Mo + CNMe⁻ (as loosely held pieces)", "eV": {"ωB97M-V": 0.71, "PBE0-D3(BJ)": 1.11, "r²SCAN-D4": 0.99, "B2GP-PLYP-D3(BJ)": 0.8, "CCSD(T)": 0.76}, "agreement": "They agree on its sign, and span 0.40 eV (56% of ωB97M-V's).", "of_which_eV": {"zero-point": -0.27, "spin–orbit": 0.0}, "dissociation_energy_of_Mo(CNMe)⁻_into_these_in_ωB97M-V_eV": 1.54}, {"ion pair": "e⁻ + Mo(CNMe) → Mo⁺ + CNMe⁻ (as loosely held pieces) + e⁻", "eV": {"ωB97M-V": 7.62, "PBE0-D3(BJ)": 8.31, "r²SCAN-D4": 8.46, "B2GP-PLYP-D3(BJ)": 7.77, "CCSD(T)": 7.85}, "agreement": "They agree on its sign, and span 0.84 eV (11% of ωB97M-V's).", "of_which_eV": {"zero-point": -0.27, "spin–orbit": 0.0}}]}], "notes": ["In ωB97M-V the lowest dissociative ionisation here is e⁻ + Mo(CNMe) → Mo⁺ + CNMe + 2 e⁻, at 7.39 eV. It's the lowest in the other methods too.", "In ωB97M-V the lowest dissociative attachment here is e⁻ + Mo(CNMe) → Mo⁻ + CNMe, at -0.14 eV. It's the lowest in the other methods too."]}, "structures": [{"species": "Mo(CNMe)", "spin": "quintet", "⟨S²⟩_in_ωB97M-V": 6.23, "spins_relaxed": ["singlet", "triplet", "quintet", "septet"], "electronic_energies_of_other_low_spins_over_this_one_eV": {"septet": {"ωB97M-V": 0.11, "PBE0-D3(BJ)": 0.32, "r²SCAN-D4": 0.38, "B2GP-PLYP-D3(BJ)": 0.17}}, "starts_relaxed": {"by the learned potential": 160, "by DFT": 20}, "in_ωB97X-D3(BJ)": {"parts": [{"part": "Mo", "count": 1, "Hirshfeld_charge_e": 0.25, "Hirshfeld_spin": 4.15}, {"part": "CNMe", "count": 1, "distances_Å": {"Mo–C": 1.919}, "Hirshfeld_charge_e": -0.25, "Hirshfeld_spin": -0.15}], "zero_point_energy_eV": 1.259, "harmonic_wavenumbers_cm⁻¹": "120 136 293 384 536 1009 1110 1140 1438 1494 1500 1840 3044 3126 3138", "atoms_Å": "Mo 0.000 0.000 0.000; C -0.397 1.812 -0.491; N -0.722 2.957 -0.770; C 0.122 3.914 -1.472; H -0.390 4.233 -2.383; H 1.100 3.494 -1.731; H 0.258 4.794 -0.841"}}, {"species": "Mo(CNMe)⁺", "spin": "sextet", "⟨S²⟩_in_ωB97M-V": 8.76, "spins_relaxed": ["doublet", "quartet", "sextet"], "starts_relaxed": {"by the learned potential": 40, "by DFT": 6}, "in_ωB97X-D3(BJ)": {"parts": [{"part": "Mo", "count": 1, "Hirshfeld_charge_e": 0.69, "Hirshfeld_spin": 4.78}, {"part": "CNMe", "count": 1, "distances_Å": {"Mo–C": 2.16}, "Hirshfeld_charge_e": 0.31, "Hirshfeld_spin": 0.22}], "zero_point_energy_eV": 1.291, "harmonic_wavenumbers_cm⁻¹": "133 134 274 370 371 954 1150 1150 1455 1485 1485 2370 3098 3195 3195", "atoms_Å": "Mo 0.000 0.000 0.000; C -0.583 -1.061 -1.789; N -0.894 -1.626 -2.741; C -1.282 -2.330 -3.928; H -0.809 -1.851 -4.785; H -2.366 -2.285 -4.019; H -0.951 -3.364 -3.841"}}, {"species": "Mo(CNMe)⁻", "spin": "quartet", "⟨S²⟩_in_ωB97M-V": 4.3, "spins_relaxed": ["doublet", "quartet", "sextet"], "electronic_energies_of_other_low_spins_over_this_one_eV": {"sextet": {"ωB97M-V": 0.31, "PBE0-D3(BJ)": 0.09, "r²SCAN-D4": 0.08, "B2GP-PLYP-D3(BJ)": 0.25}}, "starts_relaxed": {"by the learned potential": 54, "by DFT": 9}, "in_ωB97X-D3(BJ)": {"parts": [{"part": "Mo", "count": 1, "Hirshfeld_charge_e": -0.48, "Hirshfeld_spin": 3.14}, {"part": "CNMe", "count": 1, "distances_Å": {"Mo–C": 1.909}, "Hirshfeld_charge_e": -0.52, "Hirshfeld_spin": -0.14}], "zero_point_energy_eV": 1.243, "harmonic_wavenumbers_cm⁻¹": "122 140 310 391 568 1000 1098 1138 1419 1493 1493 1708 3006 3079 3081", "atoms_Å": "Mo 0.000 0.000 0.000; C -0.539 1.784 -0.415; N -0.906 2.946 -0.678; C 0.006 3.832 -1.397; H -0.467 4.166 -2.328; H 0.960 3.344 -1.635; H 0.202 4.725 -0.791"}}], "notes_on_the_results": {"doubts": ["The septet of Mo(CNMe) lies too close to its quintet to be sure of its spin.", "In the reference determinant of B2GP-PLYP-D3(BJ), Mo(CNMe) is a mixture of spins (⟨S²⟩ is 6.52, against 6.00 for a pure quintet), which makes B2GP-PLYP-D3(BJ) less sure.", "In ωB97M-V, Mo(CNMe)⁻ is a mixture of spins (⟨S²⟩ is 4.30, against 3.75 for a pure quartet), and no energy is corrected for that.", "In ωB97M-V, Mo(CNMe)⁻ at the neutral's structure is a mixture of spins (⟨S²⟩ is 4.33, against 3.75 for a pure quartet), and no energy is corrected for that.", "In the reference determinant of B2GP-PLYP-D3(BJ), Mo(CNMe) at the anion's structure is a mixture of spins (⟨S²⟩ is 6.54, against 6.00 for a pure quintet), which makes B2GP-PLYP-D3(BJ) less sure."]}, "run_times": ["search over shapes, conformers and spins, with the learned potential OrbMol-v2 (7 atoms): 75 s on 4 vCPUs (AMD EPYC).", "ωB97X-D3(BJ) relaxations of a neutral species, with its vibrations, and its single points in four functionals and with spin–orbit coupling, and its ions at that structure, its Hartree–Fock orbitals and its dipole in small fields, in PySCF, 3 runs (1 to 7 atoms): 51 to 2,051 s each on 4 vCPUs (AMD EPYC).", "CCSD(T) in a quadruple-zeta basis, in PySCF, 6 runs (7 atoms): 339 to 825 s each on 8 vCPUs (AMD EPYC).", "search over the ions' shapes, conformers and spins, with the learned potential OrbMol-v2, 2 runs (6 to 7 atoms): 18 to 44 s each on 4 vCPUs (AMD EPYC, Intel Xeon).", "ωB97X-D3(BJ) relaxations of a cation, with its vibrations, and its single points in four functionals and with spin–orbit coupling, in PySCF, 3 runs (1 to 7 atoms): 43 to 358 s each on 4 vCPUs (AMD EPYC, Intel Xeon).", "ωB97X-D3(BJ) relaxations of an anion, with its vibrations, and its single points in four functionals and with spin–orbit coupling, in PySCF, 3 runs (1 to 7 atoms): 40 to 869 s each on 4 vCPUs (AMD EPYC).", "CCSD(T) in a quadruple-zeta basis, in PySCF, 6 runs (1 to 6 atoms): 22 to 83 s each on 4 vCPUs (AMD EPYC, Intel Xeon)."]}